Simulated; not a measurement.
{"formula": "BaAu5Sn2", "space_group": "Immm", "property": "plasma frequency and Fermi velocity", "method": {"name": "r²SCAN", "program": "The DFT code and BoltzTraP2 26.3.1", "known_error": "In our tests on 28 metals, its plasma frequencies missed the measured ones by 13% in the median and were mostly too high, most of all in the magnets Fe and FeSn, at 1.7 and 2.6 times the measured."}, "notes": ["BoltzTraP2 interpolated the bands from 188 irreducible k-points. The sums over the Fermi surface are at 300 K, without spin–orbit coupling. The plasma frequency is Drude's, unscreened. All electrons are taken to have one mean free path λ, which isn't calculated. Correlations that make electrons heavier are left out."], "caution": "The crystal's structure or ground state is in some doubt; see the notes after the results.", "structure": {"cell": {"a": 4.589, "b": 7.356, "c": 11.157}, "sites": [["Ba", "2a", 0, 0, 0], ["Au", "2d", 0.5, 0, 0.5], ["Au", "8l", 0, 0.1887, 0.3712], ["Sn", "4j", 0.5, 0, 0.2555]], "relaxed_in": "r²SCAN", "starting_structure": "a calculated one from the Alexandria database"}, "values": {"plasma_frequency_eV": 4.5, "rms_fermi_velocity_1e5_m_per_s": 7.05, "resistivity_times_mean_free_path_1e-16_ohm_m2": 18.4, "lowest_plasma_frequency_eV": 4.01, "highest_plasma_frequency_eV": 4.83, "resistivity_times_mean_free_path_along_best_axis_1e-16_ohm_m2": 16.9, "resistivity_times_mean_free_path_along_worst_axis_1e-16_ohm_m2": 22.1}, "ground_state": {"method": "r²SCAN", "program": "dft", "energy_above_hull_meV_per_atom": 25, "magnetic_order": "none"}, "notes_on_the_results": {"notes": ["The plasma frequency is 4.83 eV along b, 4.61 along a and 4.01 along c, with a root mean square of 4.50. On their own k-mesh, these sums have 0.37 states per eV and atom at the Fermi level.", "The resistivity times λ is 16.9 × 10⁻¹⁶ Ω m² along b, 17.0 along a and 22.1 along c, with a harmonic mean of 18.4.", "The remaining notes are on the crystal's structure and ground state.", "The crystal lies 25 meV per atom above another structure of this formula, one built by analogy with a form of BaAu₅Ge₂, in space group Pnma."]}, "run_times": {"this_property": ["r²SCAN single point with band energies, 3 runs (8 atoms, 288 k-points): from 14 s (bands at 98 k-points) to 23 s (bands at 320 k-points) on 16 vCPUs (AMD EPYC), summing to 51 s.", "BoltzTraP2, band interpolation and Boltzmann transport, 2 runs (8 atoms, 5 bands): 8 s (98 irreducible k-points) and 8 s (188 irreducible k-points) on 4 vCPUs (AMD EPYC).", "Together these used 15 vCPU-minutes."]}}